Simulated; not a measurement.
{"material": "amorphous SiO₂/largely crystalline HfO₂ with an oxide layer of 75% Ho and 25% Gd", "family": "dipole layers between amorphous silica and largely crystalline hafnia", "design": {"dopant": "Ho", "codopant": "Gd", "share": 25}, "added_cations_1e14_per_cm2": {"Gd": 1.81, "Ho": 5.44}, "method": "Learned potentials made this structure. NEP89 quenched the two films, and PET-MAD relaxed them, and then, with every mass set to 25 u, melted the middle of the stack at 5000 K, held it at 3200 K for 4.5 ps, cooled it to 1400 K in 9 ps and then to 100 K, and relaxed it. r²SCAN in VASP at 420 eV (PAW, Γ point, dipole correction) then relaxed it for up to 12 steps, towards 0.12 eV/Å. Atoms tagged 0 stayed where the potentials put them, and those tagged 2 moved as one body. A threshold shift is the vacuum step of a blank, which is the same stack with a layer of HfO₂, less this stack's. The learned potential is poor for open 4f shells, so it melted Y in place of Gd, and only the DFT relaxation tells the two apart. There Gd is trivalent, with its 4f electrons held in the core, so their levels are left out of the gap. The learned potential is poor for open 4f shells, so it melted Y in place of Ho, and only the DFT relaxation tells the two apart. There Ho is trivalent, with its 4f electrons held in the core, so their levels are left out of the gap. Our DFT code has no PAW file of Eu, Gd or Yb with 4f in the core, so VASP calculated these cells. The undoped ones are our DFT code's.", "check_against_measurements": "This method missed its check: for six elements, differences between mean shifts were 0.32 V off, where 0.25 was allowed and predicting no change gives 0.44. That supports a large change's direction, and not its size. The other quantities are unchecked. Measured with Gd alone, in other stacks: about −0.35 V from a cap of unknown dose, though +0.11 V without the gate's silicon overlayer (Caraveo-Frescas et al., Applied Physics Letters, 2012). No measured shift was compared for Ho.", "limits": "There is no silicon channel, gate metal or fixed charge, and the layer was put at the interface by hand. The potentials have no explicit long-range electrostatics. PET-MAD's energies favour large dipoles more than r²SCAN's do, so it probably exaggerates differences between layers. The slab's free faces can set its gap. The melt's height is fixed by an assumed volume for each oxide, which the added thickness mostly repeats.", "note": "This is one small glass. Its step scatters from glass to glass by 0.6 to 1.2 V, depending on the layer, so only the mean of many is a prediction. A state's shares are of its weight inside VASP's PAW spheres, and another division would give other shares.", "caution": "Some of these results are doubtful; see the notes after them.", "zero_of_the_shifts": "The blank only adds HfO₂ to HfO₂, which should shift nothing, yet its vacuum step lies 0.26 ± 0.05 V from that of the stack with no layer, for an unknown cause. So the zero of these shifts is unsure by about that much, and those from the blank were mostly more negative than the measured ones. This layer's mean shift is negative from the blank and positive from the stack with no layer, so the calculation doesn't show which way it moves a threshold.", "threshold_shift_of_all_cells_V": {"mean": -0.245, "standard_error": 0.076, "cells": 127, "mean_from_the_stack_with_no_layer": 0.015}, "r2SCAN": {"vacuum_step_hafnia_less_silica_eV": -1.246, "slab_gap_eV": 4.284, "highest_filled_state_shares": {"O": 0.92, "Si": 0.0, "Hf": 0.08, "Gd": 0.0, "Ho": 0.0}, "lowest_empty_state_shares": {"O": 0.15, "Si": 0.0, "Hf": 0.81, "Gd": 0.03, "Ho": 0.01}, "threshold_shift_V": 0.512, "largest_force_left_eV_per_angstrom": 0.212, "dopants": {"Gd": {"effective_coordination_number": 5.35, "oxygen_bond_angstrom": 2.262, "share_of_its_oxygens_on_Si": 0.3, "share_of_its_oxygens_on_Hf": 0.6}, "Ho": {"effective_coordination_number": 5.03, "oxygen_bond_angstrom": 2.223, "share_of_its_oxygens_on_Si": 0.55, "share_of_its_oxygens_on_Hf": 0.41}}, "Si_O_Si_bridges": 42, "oxygens_on_one_Si": 12, "O_O_bonds": 0}, "structure_from_the_learned_potentials": {"cell_angstrom": [10.5, 10.5, 29.0], "elements": "O O Si O O O O O O O Si O O O Si Si O O Si Si O O Si Si O O Si O Si Si O Si Si Si Si Si O Si Si O Si O Si O O O O O Si O O O O O O Si O O O O O O O Si O O Si O O O O O O Hf Hf Hf O O O Hf O O O O O Hf O O O Hf Hf Hf O O O Hf O O O O O Hf O O O O O O O Hf O O O O Hf O Hf O O Hf Hf O O O Hf O O O O O Hf O Hf Hf Hf Hf O Hf O O O Hf O Hf Gd O O O O O Ho Ho O Ho Ho O O Ho Gd O Ho O O O", "tags": "10100010110100101111011010000011100011111111101011110000100000100001011122112221211122111112122221211212212122121111121221112222222111121112222111111111111111111111", "positions_angstrom": [[8.515, 8.716, 10.017], [10.096, 2.97, 6.022], [1.35, 9.534, 11.213], [10.276, 7.886, 8.145], [8.275, 9.634, 7.502], [0.673, 5.413, 7.263], [8.603, 5.069, 10.283], [6.567, 9.819, 5.357], [0.954, 6.323, 9.68], [2.212, 3.319, 13.296], [7.968, 6.648, 6.371], [4.895, 7.218, 12.172], [10.433, 0.871, 7.566], [6.603, 4.826, 8.363], [7.798, 7.169, 13.936], [10.237, 1.318, 6.012], [4.529, 4.593, 12.95], [0.955, 1.284, 15.198], [7.884, 1.473, 15.818], [1.984, 5.397, 10.445], [8.426, 7.992, 5.515], [3.721, 2.615, 11.199], [5.587, 5.705, 12.346], [3.906, 7.888, 7.921], [3.354, 6.201, 10.609], [9.047, 0.356, 5.387], [1.273, 0.52, 8.397], [5.052, 3.951, 6.541], [8.095, 9.594, 5.889], [8.754, 8.41, 8.453], [6.005, 5.18, 10.899], [3.865, 7.682, 10.913], [3.142, 2.703, 9.661], [2.573, 0.771, 5.857], [4.541, 2.48, 6.992], [5.128, 10.182, 6.022], [2.753, 8.671, 11.581], [1.145, 4.565, 13.313], [9.05, 8.881, 11.568], [8.898, 10.361, 12.13], [7.082, 4.584, 9.867], [6.398, 0.81, 15.865], [3.741, 3.13, 12.754], [2.42, 4.14, 9.559], [1.297, 5.206, 11.859], [2.347, 10.496, 7.293], [8.311, 2.037, 14.322], [4.578, 6.407, 7.772], [9.112, 3.491, 9.959], [10.033, 2.659, 10.919], [8.314, 7.784, 12.531], [7.504, 2.995, 9.983], [7.896, 7.128, 7.94], [5.435, 1.147, 6.704], [3.135, 2.264, 6.196], [9.962, 4.317, 6.984], [7.689, 2.98, 16.62], [4.354, 2.448, 8.598], [2.32, 7.533, 7.682], [6.473, 6.124, 6.014], [8.878, 5.3, 6.261], [1.109, 0.936, 5.177], [4.25, 8.346, 9.481], [0.96, 6.769, 8.157], [9.624, 3.639, 8.431], [4.681, 8.892, 6.907], [5.628, 5.337, 7.164], [1.941, 1.736, 9.222], [3.78, 10.468, 5.098], [0.153, 8.509, 11.556], [4.287, 2.02, 13.786], [1.172, 9.921, 9.624], [5.762, 5.631, 21.892], [7.016, 2.129, 23.473], [8.718, 3.915, 18.353], [5.968, 1.969, 19.847], [8.485, 5.633, 22.078], [5.762, 2.13, 21.891], [5.724, 0.38, 23.848], [3.496, 7.219, 18.347], [5.723, 7.386, 23.847], [4.674, 2.207, 18.256], [3.599, 0.552, 16.366], [2.033, 5.687, 18.003], [0.47, 3.882, 23.839], [9.601, 7.381, 22.366], [4.438, 9.164, 18.309], [9.869, 7.522, 20.14], [7.144, 3.616, 19.6], [3.274, 0.386, 18.504], [1.069, 2.734, 16.515], [7.019, 9.128, 23.473], [4.555, 0.386, 20.226], [3.237, 2.132, 22.087], [5.765, 9.126, 21.889], [9.599, 3.881, 22.365], [0.47, 0.381, 23.84], [7.005, 8.619, 17.93], [8.486, 9.13, 22.079], [1.485, 8.778, 14.843], [6.917, 8.084, 14.864], [4.349, 7.384, 22.377], [9.941, 0.362, 20.183], [8.166, 7.379, 23.896], [2.911, 3.881, 23.899], [4.649, 7.277, 20.126], [5.723, 3.884, 23.848], [1.843, 3.975, 19.948], [8.164, 3.881, 23.891], [1.762, 9.13, 23.473], [9.789, 3.834, 20.203], [0.469, 7.381, 23.84], [3.814, 7.446, 16.373], [1.968, 0.401, 20.136], [6.031, 5.569, 19.762], [2.935, 3.57, 16.47], [0.638, 2.076, 19.817], [0.513, 5.625, 21.883], [9.919, 8.035, 17.266], [1.763, 5.629, 23.472], [7.018, 5.631, 23.472], [1.924, 7.521, 19.734], [4.62, 3.898, 20.261], [10.136, 2.43, 18.049], [9.6, 0.382, 22.367], [3.234, 9.134, 22.087], [2.91, 0.382, 23.902], [3.235, 5.633, 22.086], [0.509, 2.129, 21.885], [8.166, 0.38, 23.894], [4.351, 0.382, 22.378], [2.059, 2.1, 18.266], [8.445, 7.34, 18.529], [0.737, 9.28, 19.811], [6.032, 9.108, 19.696], [4.351, 3.884, 22.376], [4.632, 5.497, 18.27], [3.311, 3.921, 18.563], [7.158, 7.342, 20.138], [0.511, 9.126, 21.885], [8.483, 2.13, 22.079], [1.764, 2.131, 23.471], [2.909, 7.381, 23.9], [0.792, 5.757, 19.758], [0.34, 6.296, 16.234], [7.43, 5.635, 18.154], [1.406, 0.285, 12.252], [1.547, 5.688, 14.415], [6.835, 5.8, 13.427], [9.902, 5.628, 18.295], [4.764, 2.269, 15.983], [3.11, 7.474, 14.36], [1.605, 9.698, 17.979], [5.538, 9.181, 16.082], [10.004, 1.556, 12.747], [4.245, 9.254, 14.264], [7.032, 0.368, 19.618], [8.52, 4.205, 14.723], [0.203, 9.802, 16.27], [10.216, 3.846, 13.468], [2.752, 0.212, 14.166], [8.977, 6.394, 14.787], [10.204, 4.191, 16.154], [8.956, 0.469, 16.387]]}, "structure_after_r2SCAN": {"cell_angstrom": [10.5, 10.5, 29.0], "elements": "O O Si O O O O O O O Si O O O Si Si O O Si Si O O Si Si O O Si O Si Si O Si Si Si Si Si O Si Si O Si O Si O O O O O Si O O O O O O Si O O O O O O O Si O O Si O O O O O O Hf Hf Hf O O O Hf O O O O O Hf O O O Hf Hf Hf O O O Hf O O O O O Hf O O O O O O O Hf O O O O Hf O Hf O O Hf Hf O O O Hf O O O O O Hf O Hf Hf Hf Hf O Hf O O O Hf O Hf Gd O O O O O Ho Ho O Ho Ho O O Ho Gd O Ho O O O", "tags": "10100010110100101111011010000011100011111111101011110000100000100001011122112221211122111112122221211212212122121111121221112222222111121112222111111111111111111111", "positions_angstrom": [[8.468, 8.742, 9.997], [10.096, 2.97, 6.022], [1.284, 9.475, 11.163], [10.276, 7.886, 8.145], [8.275, 9.634, 7.502], [0.673, 5.413, 7.263], [8.533, 4.926, 10.364], [6.567, 9.819, 5.357], [0.95, 6.343, 9.682], [2.088, 3.268, 13.331], [7.968, 6.648, 6.371], [4.852, 7.173, 12.102], [10.433, 0.871, 7.566], [6.603, 4.826, 8.363], [7.635, 7.165, 13.838], [10.237, 1.318, 6.012], [4.368, 4.613, 12.935], [0.78, 1.303, 14.956], [7.674, 1.503, 15.504], [2.024, 5.356, 10.292], [8.426, 7.992, 5.515], [3.582, 2.723, 11.143], [5.478, 5.64, 12.291], [3.906, 7.888, 7.921], [3.384, 6.171, 10.484], [9.047, 0.356, 5.387], [1.273, 0.52, 8.397], [5.052, 3.951, 6.541], [8.095, 9.594, 5.889], [8.754, 8.41, 8.453], [5.918, 5.003, 10.898], [3.835, 7.66, 10.855], [3.103, 2.733, 9.584], [2.573, 0.771, 5.857], [4.541, 2.48, 6.992], [5.128, 10.182, 6.022], [2.654, 8.554, 11.528], [1.044, 4.533, 13.167], [8.986, 8.852, 11.548], [8.866, 10.304, 12.178], [7.027, 4.474, 9.86], [6.199, 0.821, 15.561], [3.6, 3.15, 12.707], [2.437, 4.175, 9.304], [1.395, 4.993, 11.683], [2.347, 10.496, 7.293], [8.146, 2.094, 14.036], [4.578, 6.407, 7.772], [9.057, 3.376, 9.92], [9.97, 2.491, 10.837], [8.199, 7.738, 12.439], [7.45, 2.883, 9.859], [7.896, 7.128, 7.94], [5.435, 1.147, 6.704], [3.135, 2.264, 6.196], [9.962, 4.317, 6.984], [7.471, 3.01, 16.309], [4.354, 2.448, 8.598], [2.32, 7.533, 7.682], [6.473, 6.124, 6.014], [8.878, 5.3, 6.261], [1.109, 0.936, 5.177], [4.25, 8.379, 9.466], [0.96, 6.769, 8.157], [9.624, 3.639, 8.431], [4.681, 8.892, 6.907], [5.628, 5.337, 7.164], [1.911, 1.739, 9.219], [3.78, 10.468, 5.098], [0.082, 8.457, 11.512], [4.204, 2.0, 13.645], [1.161, 9.885, 9.582], [5.543, 5.639, 21.554], [6.798, 2.137, 23.136], [8.519, 3.921, 18.068], [5.765, 1.982, 19.541], [8.266, 5.641, 21.741], [5.544, 2.138, 21.554], [5.506, 0.388, 23.51], [3.293, 7.244, 18.071], [5.504, 7.394, 23.51], [4.463, 2.234, 17.99], [3.475, 0.583, 16.127], [1.838, 5.7, 17.74], [0.251, 3.89, 23.502], [9.382, 7.389, 22.029], [4.246, 9.176, 18.025], [9.647, 7.493, 19.88], [6.92, 3.615, 19.264], [3.073, 0.396, 18.229], [0.901, 2.761, 16.251], [6.8, 9.136, 23.136], [4.346, 0.408, 19.919], [3.018, 2.14, 21.75], [5.547, 9.134, 21.552], [9.381, 3.889, 22.028], [0.252, 0.389, 23.503], [6.808, 8.632, 17.658], [8.268, 9.138, 21.742], [1.34, 8.781, 14.606], [6.72, 8.099, 14.7], [4.13, 7.392, 22.04], [9.72, 0.362, 19.843], [7.948, 7.388, 23.559], [2.693, 3.89, 23.562], [4.439, 7.292, 19.818], [5.505, 3.892, 23.511], [1.606, 3.982, 19.631], [7.946, 3.889, 23.554], [1.543, 9.138, 23.136], [9.554, 3.831, 19.886], [0.251, 7.389, 23.503], [3.604, 7.459, 16.112], [1.726, 0.372, 19.815], [5.818, 5.572, 19.447], [2.76, 3.578, 16.22], [0.425, 2.046, 19.503], [0.294, 5.633, 21.546], [9.824, 8.136, 17.252], [1.544, 5.637, 23.134], [6.8, 5.639, 23.135], [1.694, 7.541, 19.416], [4.408, 3.915, 19.949], [9.946, 2.448, 17.743], [9.381, 0.39, 22.03], [3.016, 9.142, 21.75], [2.692, 0.39, 23.565], [3.017, 5.641, 21.748], [0.291, 2.137, 21.548], [7.947, 0.388, 23.557], [4.132, 0.39, 22.041], [1.865, 2.099, 17.985], [8.22, 7.336, 18.274], [0.477, 9.25, 19.442], [5.827, 9.128, 19.397], [4.133, 3.892, 22.039], [4.418, 5.517, 17.98], [3.098, 3.945, 18.288], [6.938, 7.347, 19.844], [0.293, 9.135, 21.548], [8.264, 2.138, 21.742], [1.545, 2.139, 23.134], [2.69, 7.39, 23.563], [0.575, 5.769, 19.467], [0.228, 6.339, 16.042], [7.22, 5.638, 17.869], [1.349, 0.248, 12.166], [1.392, 5.743, 14.181], [6.73, 5.757, 13.359], [9.68, 5.64, 18.018], [4.646, 2.322, 15.797], [2.943, 7.507, 14.116], [1.465, 9.71, 17.665], [5.335, 9.23, 15.847], [9.95, 1.519, 12.704], [4.096, 9.262, 14.037], [6.817, 0.38, 19.326], [8.385, 4.23, 14.472], [-0.003, 9.812, 15.994], [10.084, 3.879, 13.251], [2.661, 0.252, 14.019], [8.814, 6.435, 14.717], [10.045, 4.212, 15.899], [8.743, 0.503, 16.077]]}, "notes_on_the_results": {"known_limit": "Where our DFT code holds a lanthanide's 4f shell in the core, it uses pslibrary's PAW files with an added f projector. That projector was set by agreement with VASP, so a repeat in VASP isn't wholly independent. "}, "run_times": ["melt and quench of 2 cells with the learned potential PET-MAD, 64 runs (164 atoms): 2,476 to 5,236 s each on 4 vCPUs (AMD EPYC, Intel Xeon).", "r²SCAN relaxation in VASP, 128 runs (164 atoms): 1,748 to 6,874 s each on 16 vCPUs (AMD EPYC, Intel Xeon).", "HSE06 single point in VASP, 4 runs (164 atoms): 1,313 to 2,103 s each on 16 vCPUs (AMD EPYC, Intel Xeon)."]}